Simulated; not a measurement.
{"formula": "Hf4Fe4Si7", "space_group": "I4/mmm", "property": "Bader charges", "method": {"name": "r²SCAN, with Bader's analysis of the density", "program": "our DFT code", "known_error": "In our tests on over 100 crystals, our DFT code's and VASP's mean charges of an element differed by 0.01 e in the median, and by about 0.3 e at most, in perchlorates, where our DFT code's match a calculation with all the electrons."}, "notes": ["Sites are numbered by element in the order of the structure's list, and are given only where an element's atoms differ by 0.05 e or more.", "A Bader charge is not an oxidation state: in a salt it's usually smaller, and in an alloy it also counts how the atoms share the space.", "Our own script averages the atoms' charges, and gives any maximum of the density on a bond between two like atoms of a non-metal or metalloid to those atoms.", "Electrons between the atoms, as in an electride, count as an atom's unless the density has a maximum there.", "The values leave out spin–orbit coupling.", "The remaining notes are on the crystal's structure and ground state.", "r²SCAN can give a metal moments that are too large, or that the real one lacks, and can choose the wrong order."], "values": {"mean_charges_e": {"Hf": 1.43, "Fe": -0.31, "Si": -0.64}, "charges_of_unlike_sites_e": {"Si1": -1.45, "Si2": -0.86, "Si3": -0.02, "Si4": -0.63}, "mean_basin_volumes_Å3": {"Hf": 13.6, "Fe": 11.7, "Si": 15.4}}, "structure": {"cell": {"a": 13.011, "c": 4.953}, "sites": [["Hf", "8h", 0.3633, 0.3633, 0], ["Hf", "8i", 0.1961, 0, 0], ["Fe", "16k", 0.1483, 0.6483, 0.25], ["Si", "4e", 0, 0, 0.2493], ["Si", "8h", 0.2092, 0.2092, 0], ["Si", "8i", 0.4093, 0, 0], ["Si", "8j", 0.2024, 0.5, 0]], "relaxed_in": "r²SCAN", "starting_structure": "a calculated one from the Materials Cloud three-dimensional crystals database, as copied in the data set Massive Atomic Diversity"}, "ground_state": {"method": "r²SCAN", "program": "our DFT code", "energy_above_hull_meV_per_atom": 0, "magnetic_order": "antiferromagnetic"}, "run_times": {"this_property": ["Our DFT code, r²SCAN single point with Bader charges (60 atoms, 108 k-points, spin-polarised): 3.8 min on 16 vCPUs (AMD EPYC)."]}}